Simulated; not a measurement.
{"step": "CH3C(CH)NCCHN* → CH3C(C)NCCHN* + H*", "face": "CoAl(110)", "about": "Part of a network of reactions for the thermal atomic layer deposition of CoAl on itself. The slab was cut from the crystal at rev-vdW-DF2's lattice (a = 2.839 Å), and is 6.2 Å thick, with its lowest 50% of atoms held and Al and Co outermost. It's the face that NiAl and RhAl have lowest in rev-vdW-DF2, and its surface energy is 5% above that of CoAl's own lowest, (210), at the middle of the film's range of chemical potentials. In rev-vdW-DF2's tests of this slab with Cl, CO and an adatom, a finer k-mesh than the energies' moved an energy of adsorption by up to 0.02 eV (0.8%), a wider cell (where the site was the same) by 0.006 eV (0.3%), and more held layers by 0.04 eV (1.9%), where the percentages are of those energies' mean size. The clean slab has no moment in rev-vdW-DF2, but r²SCAN+rVV10 has a magnetic state that is 41 meV an atom lower, which isn't used.", "method": "Plane-wave PAW DFT in our DFT code. rev-vdW-DF2 made the structures and vibrations, from starts that learned potentials proposed, and r²SCAN+rVV10, optB88-vdW and RPBE are single points on those structures. optB88-vdW is close kin to rev-vdW-DF2, so their agreement shows little, and RPBE has no dispersion, so it binds large fragments too weakly. A star marks what is adsorbed. Each fragment is alone in its cell on a clean face, where a film that grows is crowded and rough. Energies are electronic, with no zero-point energy unless they say so. The slab is Al32Co32, with its lowest 32 atoms held, in a cell of 0.91 nm² by 25 Å, with a dipole correction. Its k-mesh is 2×2 shifted for structures and 3×3 shifted for energies, which are extrapolated from a Gaussian smearing of 0.2 eV. Each energy had a search for lower electronic states. rev-vdW-DF2's also tested for a magnet, and the other methods have spin only where it found one. Wavenumbers are with the slab held still, so by the reduced mass the stretch of a bond to one of its atoms is too low, by up to about half where that atom is much the lighter. Reactants and products are each at their lowest found, and apart, from runs that aren't among those timed here. Atoms count as bonded within 1.22 times the sum of their covalent radii plus 0.1 Å, and hollows of different stacking aren't told apart.", "search": "The learned potential PET-MAD began 18 scans and 40 guesses with the bonds half made, and refined the lowest, which it also tried at 24 other places. Another learned potential climbed from 32 copies of the lowest tops. DFT tried 3 of the lowest paths, and a lower one may exist. Moves between sites and conformers are taken to be faster than the step. One calculator jumped between all these structures, which is the likely cause of any warning on its trajectory's energy.", "known_errors": ["Against 15 barriers of small molecules on Ru, Rh, Ir and NiAl, derived from measurements (three are those of functionals that match molecular beams, one of them RPBE), the mean absolute error was 0.41 eV (46% of the mean size) in rev-vdW-DF2, 0.50 (55%) in r²SCAN+rVV10, 0.35 (39%) in optB88-vdW and 0.16 (18%) in RPBE. On average rev-vdW-DF2 put the 7 from the gas 0.56 eV (77%) too low, the 5 splittings on the surface 0.29 eV (31%) too low and the 3 recombinations 0.28 eV (22%) too high. In rev-vdW-DF2, 29 differences between them of over 0.2 eV (0.87 on average) were 58% off, and 86% had the right sign. So rev-vdW-DF2 missed our pass mark (0.2 eV and 25%, with differences under 50% off and 85% right in sign). RPBE met it. Trends between faces are barely tested. No measured case had a halogen, a precursor or a large ligand, or was on Mo or a silicide.", "A random 162 steps were searched again on PET-MAD alone, about three times as hard and from another seed. In rev-vdW-DF2 its top was over 0.1 eV lower (about 14% of a typical barrier) in 24, and that much higher in 11. Only 10 of the lower ones were converged saddles that lead to the products, and those were at most 0.5 eV lower.", "As a test of the program alone, VASP made r²SCAN+rVV10 single points on the same structures for 1099 steps of smaller fragments without spin. Its barriers differed from our DFT code's by a mean 0.004 eV (0.6% of their mean size), and by at most 0.03."], "outcome": "The top is a saddle that was converged on DFT's forces, with a negative curvature along its mode. DFT relaxations from its two sides gave the structures before and after it. Those could stop at 0.05 eV/Å, so either may be a shelf and no true minimum.", "top_above_the_reactants_eV": {"rev-vdW-DF2": 0.32, "r²SCAN+rVV10": 0.45, "optB88-vdW": 0.36, "RPBE": 0.2, "range": "0.25 eV, 75% of their mean size (0.13 eV without RPBE)"}, "reaction_energy_eV": {"rev-vdW-DF2": -0.3, "r²SCAN+rVV10": -0.19, "optB88-vdW": -0.28, "RPBE": -0.43, "range": "0.24 eV, 80% of their mean size (0.11 eV without RPBE)", "signs": "agree"}, "rates": {"about": "By transition-state theory, at kT/h over the highest in free energy of the top and the two sides, with no tunnelling, diffusion or count of equivalent paths. Where two fragments meet, a constant is per site, and is to be multiplied by both coverages. The adsorbate's atoms vibrate harmonically on a rigid slab, with imaginary modes and those under 50 cm⁻¹ raised to that, which understates the entropy of what is loosely bound.", "°C": [200, 300, 400], "forward": {"rev-vdW-DF2_zero_point_change_to_the_top_eV": -0.15, "rev-vdW-DF2_prefactor_over_the_top_at_300_°C_per_s": "6.2e+13", "log10_rate_constant_per_s": {"rev-vdW-DF2": [11.8, 12.3, 12.6], "r²SCAN+rVV10": [10.4, 11.1, 11.6], "optB88-vdW": [11.4, 11.9, 12.3], "RPBE": [13.0, 13.1, 13.1], "range": [2.6, 2.0, 1.5], "range_without_RPBE": [1.4, 1.2, 1.0]}}, "backward": {"rev-vdW-DF2_zero_point_change_to_the_top_eV": 0.0, "rev-vdW-DF2_prefactor_over_the_top_at_300_°C_per_s": "8.4e+12", "log10_rate_constant_per_s": {"rev-vdW-DF2": [6.3, 7.5, 8.3], "r²SCAN+rVV10": [6.0, 7.3, 8.2], "optB88-vdW": [6.1, 7.4, 8.2], "RPBE": [6.1, 7.2, 7.9], "range": [0.3, 0.3, 0.4], "range_without_RPBE": [0.3, 0.2, 0.1]}}}, "in_rev-vdW-DF2": {"apart": {"CH3C(CH)NCCHN*": "C to 1 Al and 2 Co; C to 1 Co (×2); N to 1 Al; C to 1 Al and 1 Co; N to 1 Al and 2 Co", "CH3C(C)NCCHN*": "C to 1 Al and 2 Co; C to 1 Co (×2); N to 2 Al and 1 Co", "H*": "H to 2 Co"}, "along_the_path": {"before": {"eV_against_the_top_on_the_structures_mesh": -0.09, "parting_C1–H2_Å": 1.23, "bonded": "C to 1 Al and 2 Co; H to 1 Co; C to 1 Co (×2); N to 2 Al and 1 Co"}, "top": {"eV_against_the_top_on_the_structures_mesh": 0.0, "parting_C1–H2_Å": 1.57, "bonded": "C to 1 Al and 2 Co; H to 1 Co; C to 1 Co (×2); N to 2 Al and 1 Co"}, "after": {"eV_against_the_top_on_the_structures_mesh": -0.51, "parting_C1–H2_Å": 2.79, "bonded": "C to 1 Al and 2 Co; H to 2 Co; C to 1 Co (×2); N to 2 Al and 1 Co"}}, "at_the_top": {"bonds_to_the_slab_Å": {"C1–Co(s)": [1.87, 1.96], "C1–Al(s)": [2.11], "H2–Co(s)": [1.5], "C9–Co(s)": [1.97], "C10–Co(s)": [2.07], "N12–Al(s)": [1.93, 1.93], "N12–Co(s)": [1.96]}, "own_bonds_Å": {"C1–C3": 1.41, "C3–C4": 1.5, "C3–N8": 1.36, "N8–C9": 1.33, "C9–C10": 1.47, "C10–N12": 1.37}, "bader_charge_e": -2.47, "bader_charges_e": {"C1": -0.83, "C3": 0.44, "C4": 0.03, "N8": -1.1, "C9": 0.22, "C10": 0.34, "N12": -1.65}, "work_function_eV": {"clean": 5.0, "with_it": 4.74}, "d_band_centre_of_the_bonded_atoms_when_clean_eV": -0.72, "largest_move_of_a_slab_atom_Å": 0.17, "wavenumbers_cm-1": "637i 63 88 167 176 251 274 332 356 357 420 446 479 495 514 570 626 690 836 949 984 995 1065 1180 1258 1288 1334 1357 1374 1417 1441 1944 2939 2997 3008 3032", "structure_Å": "C1 0.00 0.00 1.20; H2 -0.42 -1.50 1.40; C3 -0.02 0.52 2.51; C4 -0.88 0.02 3.62; H5 -1.35 0.86 4.15; H6 -1.66 -0.66 3.26; H7 -0.26 -0.52 4.36; N8 0.85 1.54 2.74; C9 1.59 1.84 1.67; C10 2.68 2.82 1.78; H11 2.66 3.57 2.58; N12 3.84 2.51 1.13; Al(s) -1.38 1.08 0.03; Co(s) -0.44 -1.28 -0.09; Co(s) 1.17 0.97 -0.04; Co(s) 2.69 3.39 -0.20; Al(s) 5.26 3.31 0.09; Al(s) 3.66 0.94 0.01"}}, "doubts": ["Some of these results are doubtful; see the notes after them."], "notes_on_the_results": {"doubts": ["CH3C(CH)NCCHN* has a moment, but r²SCAN+rVV10 would make the whole slab a magnet. So that method ran without spin, and its energy includes rev-vdW-DF2's change with spin, of -0.01 eV."]}, "run_times": ["a search for a fragment's poses with the learned potential PET-MAD (76 atoms): 622 s on 16 vCPUs (AMD EPYC).", "a search for a step's saddles with the learned potential PET-MAD (76 atoms): 422 s on 16 vCPUs (Intel Xeon).", "rev-vdW-DF2 search for a saddle and its ends in our DFT code, with the learned potential PET-MAD choosing the steps, 2 runs (76 atoms): 204 to 484 s each on 16 vCPUs (AMD EPYC).", "rev-vdW-DF2 relaxation of a slab in our DFT code (64 atoms): 17 s on 16 vCPUs (AMD EPYC).", "rev-vdW-DF2 single point on a slab in our DFT code, with a search for lower electronic states, 3 runs (64 to 76 atoms): 11 to 476 s each on 16 vCPUs (AMD EPYC).", "r²SCAN+rVV10 single point on a slab in our DFT code, with a search for lower electronic states, 2 runs (64 to 76 atoms): 66 to 76 s each on 16 vCPUs (AMD EPYC).", "optB88-vdW single point on a slab in our DFT code, with a search for lower electronic states, 2 runs (64 to 76 atoms): 23 to 32 s each on 16 vCPUs (AMD EPYC).", "RPBE single point on a slab in our DFT code, with a search for lower electronic states, 2 runs (64 to 76 atoms): 18 to 19 s each on 16 vCPUs (AMD EPYC).", "searches for saddles and their ends with a learned potential, and not DFT (76 atoms): 21 s on one shared H100.", "rev-vdW-DF2 force constants of an adsorbate by finite differences in our DFT code, 2 runs (76 atoms): 307 to 319 s each on 16 vCPUs (AMD EPYC)."]}